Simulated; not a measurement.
{"formula": "K4Cu4OCl10", "space_group": "C2/c", "property": "refractive index and optical absorption", "method": {"name": "r²SCAN by independent particles, moved to HSE06's gap, without excitons, local fields, phonons or spin–orbit coupling", "program": "dft", "known_error": "We have no test on magnets, and in our tests on 54 other crystals with direct gaps over 1.2 eV, it missed the refractive index measured below the gap by 3% on average."}, "notes": ["The onsets share the error of HSE06's gap. In our tests on nine magnetic oxides of copper, HSE06's gap was always wider than the measured one, by 1.4 eV on average.", "Coordinates of k are in the reciprocal axes of the conventional cell.", "The remaining notes are on the crystal's structure and ground state.", "r²SCAN can choose the wrong magnetic order, or give one to a crystal that really has none."], "caution": "Some of these results are doubtful; see the notes after them.", "values": {"refractive_index_at_long_wavelengths": 1.73, "electronic_permittivity": 3.0, "refractive_index_at_589_nm": 1.79, "refractive_index_at_589_nm_by_polarisation": {"at 29° from c": 1.78, "along b": 1.79, "at 15° from a": 1.81}, "birefringence_at_long_wavelengths": 0.017, "birefringence_at_589_nm": 0.026, "abbe_number": 13, "onset_of_direct_absorption_at_1_per_μm_eV": 3.06, "onset_above_band_gap_eV": 0.04, "onset_of_direct_absorption_at_10_per_μm_eV": 3.35, "direct_absorption_at_589_nm_per_μm": 0, "efficiency_of_an_ideal_solar_cell_0.5_μm_thick_by_direct_absorption_percent": 3.2}, "structure": {"cell": {"a": 14.677, "b": 14.939, "c": 8.897, "beta": 104.24}, "sites": [["K", "8f", 0.1276, 0.0758, 0.1305], ["K", "8f", 0.1567, 0.3741, 0.3772], ["Cu", "8f", 0.0627, 0.2079, 0.6313], ["Cu", "8f", 0.0941, 0.3564, 0.884], ["O", "4e", 0, 0.7175, 0.25], ["Cl", "4e", 0, 0.5225, 0.25], ["Cl", "4e", 0, 0.9146, 0.25], ["Cl", "8f", 0.0502, 0.2758, 0.0839], ["Cl", "8f", 0.1227, 0.1168, 0.4793], ["Cl", "8f", 0.1962, 0.2952, 0.7267], ["Cl", "8f", 0.2063, 0.4381, 0.0426]], "relaxed_in": "r²SCAN", "starting_structure": "a measured one from the Crystallography Open Database"}, "ground_state": {"method": "r²SCAN", "program": "dft", "energy_above_hull_meV_per_atom": 0, "magnetic_order": "antiferromagnetic"}, "notes_on_the_results": {"notes": ["Every transition is moved up by 1.91 eV, which makes the least direct gap 3.04 eV, as in HSE06. That is also its band gap, to within 0.02 eV.", "The transition across r²SCAN's least direct gap, at the zone-boundary point k = (0, 1, 0), is forbidden or nearly so: its Kane energy 2|p|²/m is under 0.01 eV. No transition at that point up to 3.0 eV higher has a mean Kane energy of 1 eV.", "The polarisations' onsets lie close together: their spread, from where one reaches 1 per μm to where all do, is 0.02 eV.", "Up to 10 eV, the mean ε₂, smoothed by 0.1 eV, has peaks of 2.6 at 3.7 eV, 1.0 at 5.0 eV, 0.82 at 5.7 eV and 1.5 at 6.5 eV.", "Sunlight (AM1.5G) offers 1.7 mA/cm² above the band gap of 3.02 eV, of which a film 500 nm thick on a mirror, with no reflection at its front, absorbs 1.3. With only the radiative loss of a perfect absorber with that gap, a film's efficiency would be 3.2%. That is as uncertain as the absorption near the edge.", "The shift exceeds the gap that it corrects, so the strength of the absorption near the edge is uncertain. Where that absorption is strong, the index is uncertain too, even at long wavelengths. In a magnet one shift for all transitions is crude, and those within an ion's own shell, which colour many such crystals, are missing.", "The remaining notes are on the crystal's structure and ground state.", "Without a U, the gap in r²SCAN of a compound with moments on an open d shell can be several times too narrow."]}, "run_times": {"this_property": ["HSE06 single point with band energies (38 atoms, 8 k-points, bands at 3 k-points, spin-polarised): 2.2 min on 32 vCPUs (AMD EPYC).", "r²SCAN single point with independent-particle optics (38 atoms, 48 k-points, 24-point k-mesh for the optics, 360 bands, k·p interpolation between the k-points, spin-polarised): 4.5 min on 16 vCPUs (AMD EPYC).", "r²SCAN single point with independent-particle optics (38 atoms, 48 k-points, 1 k-point for the optics, 56 empty bands, spin-polarised): 4.1 min on 16 vCPUs (AMD EPYC).", "Together these used 3.5 vCPU-hours."]}}